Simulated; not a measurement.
{"formula": "BaAgSb", "space_group": "P6_3/mmc", "property": "Seebeck coefficient against doping and temperature", "of": {"carriers": "holes"}, "method": {"name": "Boltzmann equation at a constant relaxation time, on r²SCAN's bands with spin–orbit coupling and without rVV10", "program": "The DFT code and BoltzTraP2 26.3.1", "known_error": "In our tests on six undoped semimetals at 300 K, it had the wrong sign in four, and missed the measured coefficients by 9 to 177 μV/K. In later tests with the DFT code on ScAs and WSi₂, whose bands overlap by over 1 eV, it had the right signs, and missed their small coefficients by up to 7 μV/K. In our tests on 18 doped crystals with gaps under 1 eV in r²SCAN, it missed 76 measured coefficients by 24 μV/K in the median, and nine in ten by under 100. Our checks add no k-points between the lines that a note describes, so a value can occasionally be off by several times what they show, above all where many bands cross near an edge, as in a supercell."}, "notes": ["The undoped values hang on the gap, and the coefficient above all on the assumption that electrons and holes have the same relaxation time.", "Each mass is that of one parabolic band with as many holes and the same conductivity or Seebeck coefficient. Those are of the holes alone, and count the undoped crystal's own among them.", "The values without an axis are for grains of all orientations side by side.", "While one sign of carrier conducts, the coefficient depends on how the relaxation time changes with energy, and not on its length. The second set of values has scattering in proportion to the density of states, which in doped crystals missed measurements by more, nearly always falling short, and sometimes had the wrong sign.", "Doping only moves the Fermi level in the static crystal's bands, which is crude at 10²¹ per cm³. Phonon drag and polarons are left out, and whether the crystal can be so doped or so heated isn't calculated.", "The remaining notes are on the crystal's structure and ground state.", "With spin–orbit coupling a gap in r²SCAN+rVV10 is usually too narrow, so it needn't be nearer the real one than the gap without."], "caution": "Some of these results are doubtful; see the notes after them.", "structure": {"cell": {"a": 4.843, "c": 9.202}, "sites": [["Ba", "2a", 0, 0, 0], ["Ag", "2c", "1/3", "2/3", 0.25], ["Sb", "2d", "1/3", "2/3", 0.75]], "relaxed_in": "r²SCAN+rVV10", "starting_structure": "a calculated one from the Materials Project"}, "values": {"net_doping_per_cm3": [1e+18, 1e+19, 1e+20, 1e+21], "seebeck_coefficient_microvolt_per_K": {"300 K": [187, 87, 44, null], "600 K": [38, 123, 83, null], "900 K": [21, 70, 115, null]}, "seebeck_coefficient_with_scattering_by_density_of_states_microvolt_per_K": {"300 K": [164, 35, 8, null], "600 K": [123, 79, 14, null], "900 K": [93, 82, 26, null]}, "seebeck_coefficient_by_axis_microvolt_per_K": {"a": {"300 K": [188, 86, 45, null], "600 K": [38, 122, 84, null], "900 K": [20, 68, 116, null]}, "c": {"300 K": [181, 100, 43, null], "600 K": [29, 134, 80, null], "900 K": [37, 83, 109, null]}}, "conductivity_over_relaxation_time_1e18_per_ohm_m_s": {"300 K": [0.29, 1.9, 11, null], "600 K": [1.2, 2.0, 11, null], "900 K": [3.1, 3.4, 11, null]}, "conductivity_over_relaxation_time_by_axis_1e18_per_ohm_m_s": {"a": {"300 K": [0.41, 2.7, 15, null], "600 K": [1.7, 2.7, 15, null], "900 K": [4.2, 4.7, 15, null]}, "c": {"300 K": [0.061, 0.45, 3.3, null], "600 K": [0.3, 0.49, 3.2, null], "900 K": [0.8, 0.89, 3.0, null]}}, "undoped_seebeck_coefficient_microvolt_per_K": {"300 K": 72, "600 K": 16, "900 K": 15}, "undoped_seebeck_coefficient_with_scattering_by_density_of_states_microvolt_per_K": {"300 K": 230, "600 K": 128, "900 K": 95}, "undoped_seebeck_coefficient_by_axis_microvolt_per_K": {"a": {"300 K": 78, "600 K": 17, "900 K": 14}, "c": {"300 K": 1, "600 K": 5, "900 K": 31}}, "undoped_conductivity_over_relaxation_time_1e18_per_ohm_m_s": {"300 K": 0.15, "600 K": 1.2, "900 K": 3.1}, "undoped_conductivity_over_relaxation_time_by_axis_1e18_per_ohm_m_s": {"a": {"300 K": 0.2, "600 K": 1.6, "900 K": 4.2}, "c": {"300 K": 0.034, "600 K": 0.3, "900 K": 0.8}}, "undoped_carriers_of_each_sign_per_cm3": {"300 K": 4.2e+17, "600 K": 4.5e+18, "900 K": 1.5e+19}, "fermi_level_below_the_valence_band_top_eV": {"300 K": [0.01, 0.11, 0.34, null], "600 K": [0.02, 0.08, 0.32, null], "900 K": [0.06, 0.09, 0.3, null]}, "conductivity_mass_in_electron_masses": {"300 K": [0.11, 0.14, 0.25, null], "600 K": [0.16, 0.17, 0.25, null], "900 K": [0.2, 0.21, 0.26, null]}, "seebeck_mass_in_electron_masses": {"300 K": [0.13, 0.14, 0.32, null], "600 K": [0.16, 0.17, 0.31, null], "900 K": [0.21, 0.22, 0.32, null]}, "highest_power_factor_over_relaxation_time_1e10_W_per_m_K2_s": {"300 K": 2.3, "600 K": 8.3, "900 K": 16}, "doping_at_that_power_factor_per_cm3": {"300 K": 1e+20, "600 K": 2e+20, "900 K": 2e+20}, "seebeck_coefficient_at_that_power_factor_microvolt_per_K": {"300 K": 39, "600 K": 69, "900 K": 91}, "with_a_coefficient_of_at_least_100_microvolt_per_K": {"highest_power_factor_over_relaxation_time_1e10_W_per_m_K2_s": {"300 K": 1.6, "600 K": 6.0, "900 K": 16}, "doping_at_that_power_factor_per_cm3": {"300 K": 4e+18, "600 K": 5e+19, "900 K": 2e+20}, "seebeck_coefficient_at_that_power_factor_microvolt_per_K": {"300 K": 129, "600 K": 101, "900 K": 100}}, "gap_of_these_bands_eV": 0.13}, "ground_state": {"method": "r²SCAN+rVV10", "program": "dft", "energy_above_hull_meV_per_atom": 0, "magnetic_order": "none"}, "notes_on_the_results": {"notes": ["The undoped crystal's own electrons and holes change the coefficient by 10 μV/K or more up to 10¹⁸ per cm³ at 300 K, up to 10¹⁹ at 600 K and up to 10¹⁹ at 900 K, and the second set's often at heavier doping and lower temperature too. Those values hang on the gap, and on giving electrons and holes the same relaxation time. r²SCAN usually makes a gap too narrow. HSE06 gives these bands a gap of 0.33 eV.", "The bands have a gap of 0.13 eV, against a gap of 0.28 eV without spin–orbit coupling. A narrow gap or an overlap can change much with the method, and these results with it.", "Within 0.3 eV of their top, the valence bands have maxima at Γ (one valley) and at Γ (one valley, 0.26 eV lower).", "The sums count the calculated bands' states within 1.2 eV of the band edges, with BoltzTraP2's limit on the Fermi function's argument (fd._FD_XMAX) set to 60. For the second set, our script finds the mean squared velocity at each energy in bins of 0.005 meV, on up to eight randomly shifted k-meshes.", "BoltzTraP2 interpolated the bands from 304 k-points that symmetry leaves distinct, and misses further points near the edges by about 1 meV. The crystal's lattice planes lie up to 9.2 Å apart, so each k-point near a band edge was put on a line of 16 across the zone, at right angles to those planes. As a check, the sums were repeated with lines of half as many, and with a Fourier series that is smoother from one line to the next, and on a coarser mesh of the interpolated bands, each time with other random shifts. That changes the given tables of Seebeck coefficients and conductivities by 3% or less, with a coefficient's size taken as at least 86 μV/K and at most 500.", "A null Seebeck coefficient at one doping is where the Fermi level would lie over 0.5 eV beyond the gap, which wasn't calculated.", "The highest power factor is sought among the dopings of 10¹⁷ to 10²¹ per cm³ that give the coefficient the carriers' own sign, and leave the Fermi level within 0.5 eV of the gap. At 300, 600 and 900 K its coefficient is under 100 μV/K in size, so the carriers' own conduction of heat would leave a poor thermoelectric.", "The remaining notes are on the crystal's structure and ground state.", "In r²SCAN+rVV10, a gap as narrow as this crystal's is often half the real one, or less."]}, "run_times": {"this_property": ["r²SCAN single point, 2 runs (6 atoms): 6 s (75 k-points) and 8 s (256 k-points) on 4 vCPUs (AMD EPYC).", "r²SCAN single point with band energies, 3 runs (6 atoms, 196 k-points): from 7 s (bands at 18 k-points) to 11 s (bands at 84 k-points) on 4 vCPUs (AMD EPYC), summing to 25 s.", "r²SCAN+SOC single point with band energies, 3 runs (6 atoms, 144 k-points): from 11 s (bands at 30 k-points) to 18 s (bands at 87 k-points) on 16 vCPUs (AMD EPYC), summing to 43 s.", "r²SCAN+SOC single point with band energies (6 atoms, 144 k-points, bands at 9 k-points): 18 s on 4 vCPUs (AMD EPYC).", "r²SCAN+SOC single point with band energies (6 atoms, 144 k-points, bands at 165 k-points): 2.7 min on 4 vCPUs (Intel Xeon).", "BoltzTraP2, band interpolation and Boltzmann transport, 4 runs (6 atoms, 7 bands): from 19 s to 40 s (both of those: 304 irreducible k-points) on 4 vCPUs, summing to 2.0 min.", "BoltzTraP2, band interpolation and search for valleys (6 atoms, 7 bands, 145 irreducible k-points): 6 s on 4 vCPUs (Intel Xeon).", "Together these used 34 vCPU-minutes."]}}